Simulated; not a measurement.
{"formula": "MgP4O11", "space_group": "P2_1/c", "property": "point defect", "of": {"defect": "O vacancy", "site": ["O", "4e", 0.3442, 0.066, 0.2529]}, "method": {"name": "r²SCAN supercell at one k-point, searched from several starting structures in PBEsol, corrected for its size, and set against HSE06's band edges", "program": "VASP 6.6.1, with our DFT code for the band edges and the permittivity, and pydefect 0.10.1 for the correction", "known_error": "Seven anion vacancies' levels were 0.6 eV from measured ones on average; formation energies were 0.5 eV off for Schottky and Frenkel pairs, nearly all in halides, and a like calculation of neutral oxygen vacancies was 0.8 eV off."}, "notes": ["Only the nearest neighbours are listed, so longer bonds may be left out.", "The remaining notes are on the crystal's structure and ground state.", "The gap in r²SCAN is typically 20 to 30% too narrow, by our tests."], "caution": "Some of these results are doubtful; see the notes after them.", "values": {"stable_charges": null, "transition_levels": null, "formation_energy_with_fermi_level_at_valence_band_top_eV": null, "formation_energy_with_fermi_level_in_mid_gap_eV": null}, "structure": {"cell": {"a": 5.367, "b": 22.275, "c": 7.466, "beta": 110.93}, "sites": [["Mg", "4e", 0.0012, 0.114, 0.1343], ["P", "4e", 0.306, 0.5712, 0.8062], ["P", "4e", 0.3296, 0.1788, 0.5565], ["P", "4e", 0.3962, 0.5358, 0.2013], ["P", "4e", 0.4018, 0.1947, 0.9704], ["O", "4e", 0.0749, 0.5741, 0.6291], ["O", "4e", 0.095, 0.1559, 0.4023], ["O", "4e", 0.1946, 0.1811, 0.0504], ["O", "4e", 0.2101, 0.5467, 0.3011], ["O", "4e", 0.2281, 0.5448, 0.9723], ["O", "4e", 0.2599, 0.1941, 0.737], ["O", "4e", 0.344, 0.6624, 0.4775], ["O", "4e", 0.3442, 0.066, 0.2529], ["O", "4e", 0.4211, 0.6357, 0.8775], ["O", "4e", 0.4425, 0.0367, 0.7013], ["O", "4e", 0.4714, 0.2343, 0.5058]], "relaxed_in": "r²SCAN", "starting_structure": "a measured one from the Crystallography Open Database"}, "ground_state": {"method": "r²SCAN", "program": "our DFT code", "energy_above_hull_meV_per_atom": 0, "magnetic_order": "none"}, "notes_on_the_results": {"notes": ["Charges from +2 to 0 were calculated, in a supercell of 192 atoms whose images lie 10.6 Å apart. There, at one mean-value k-point, away from Γ, VASP relaxed eight defect structures with PBEsol, and then, with r²SCAN, the best at each charge that the defect held. A relaxation stops, often at its first step in the second functional, once it is predicted to gain under 4 meV more in the first or 8 meV in the second, and that gain is counted. One that runs out of steps may have up to 50 meV left. The size correction (after Kumagai and Oba) uses a static permittivity of 3.8 to 5.4 by axis. Of three sites it is on the one that is lowest at a charge of +2, by 1.30 and 1.73 eV in PBEsol. Its other charges were started only there, and on another site its levels may differ. Of the eleven sites that O has, only three were calculated.", "The band edges are HSE06's, by our DFT code, 7.3 eV apart. Aligned by the mean electrostatic potential, HSE06's valence-band top lies 0.86 eV below r²SCAN's, and its conduction-band bottom 0.38 eV above r²SCAN's, whose gap is 6.07 eV with the supercell's settings. Unless it is said below, a deep level stays put while those edges move, so its depth changes by that edge's shift.", "The defect's levels aren't settled, since at a charge of 0 a run didn't finish or didn't settle.", "The study goes on without counting those runs of the defect, so none of the numbers below is settled. As the Fermi level rises through the gap, the defect's charge goes from +2 to +1, then 0. (+2/+1) lies 1.22 eV above the valence-band top and 6.08 eV below the conduction-band bottom. (+1/0) lies 1.86 eV above the valence-band top and 5.45 eV below the conduction-band bottom.", "At a charge of +2, one P atom nearby moves 1.4 Å away from the site, and then has 4 O at 1.44 to 1.74 Å. At a charge of +1, with one unpaired electron and 66% of the atoms' spin on one P and one O, its nearest P (at first 1.47 Å away) moves about 0.2 Å outwards. At a charge of 0, its nearest P (at first 1.47 Å away) moves about 0.2 Å inwards.", "Formation energy, not settled: 1.11 eV with the Fermi level in mid-gap (−1.97 eV at the valence-band top and 1.11 eV at the conduction-band bottom), under the conditions of growth that favour the defect most, with a chemical potential, counted from the element at 0 K, of −3.02 eV for O, in equilibrium with elemental P and solid MgP₂O₆. Under the conditions that favour it least, it costs 1.92 eV more. Where the energy is below zero, the defect would form until it had moved the Fermi level.", "At a charge of +1 the defect can capture an electron from the conduction-band bottom, which frees 5.45 eV. Its luminescence isn't settled, since its levels aren't, so these numbers are only for information. The atoms then move, by 3.1 amu^½ Å in mass-weighted distance, and give 1.94 eV to phonons, so the emission peaks at 3.51 eV. Of that relaxation, 0.22 eV is the correction for the cell's size, mostly for the ions' polarisation beyond it. The motion and its forces are only those within the cell. By the forces that set off that motion, the phonons' mean energy is 90 meV, and so the Huang–Rhys factor is 21. That makes the band 0.99 eV wide at half its height in the cold, and 1.02 eV at 300 K. The two states' parabolas cross 1.6 eV up, which is the classical barrier to capture without light. Any error in HSE06's gap passes into these energies.", "At a charge of 0 at least one starting structure didn't settle, or rearranged the whole cell, and is left out. No run was made at a negative charge, since the search stops where PBEsol shows no level of the defect's own for more electrons, so such a state isn't ruled out."]}, "run_times": {"this_property": ["Our DFT code, r²SCAN single point (64 atoms, 15 k-points): 13 s on 16 vCPUs (AMD EPYC).", "Our DFT code, HSE06 single point with band energies (64 atoms, 10 k-points, bands at 2 k-points): 6.2 min on 32 vCPUs (AMD EPYC).", "Our DFT code, r²SCAN single point with band energies (64 atoms, 24 k-points, bands at 4 k-points): 54 s on 16 vCPUs (AMD EPYC).", "Our DFT code, r²SCAN DFPT Γ-point phonons, permittivity and Born charges with their ground state (64 atoms, 15 k-points, further k-points of its own for the field's response): 6.0 min on 16 vCPUs (AMD EPYC).", "pydefect, finite-size charge corrections, 9 runs: 3 to 6 s each on 4 vCPUs (AMD EPYC), summing to 37 s.", "Its runs, timed or not, include those on the perfect crystal, and any on an element, but not those behind its hull of competing phases."]}}